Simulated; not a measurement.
{"formula": "Sr3NiInO6", "space_group": "C2/c", "property": "band gap", "method": {"name": "HSE06, without phonons or spin–orbit coupling", "program": "dft", "known_error": "In our tests on 44 magnetic insulators of 3d metals, HSE06 missed the measured gap, mostly an edge of absorption, by 0.7 eV on average, and was usually too wide."}, "notes": ["The least direct gap is taken within one spin.", "HSE06's band edges were sought on its k-mesh, at points where the ground state's bands lie at or near their edges, and where its own levels pointed to a narrower gap. So a place that symmetry doesn't fix is usually taken from those bands, and is only rough.", "HSE06 with spin–orbit coupling isn't set up here for magnets.", "Spin–orbit coupling, which is left out, may change this gap.", "Coordinates of k are in the reciprocal axes of the conventional cell.", "The remaining notes are on the crystal's structure and ground state.", "r²SCAN+U can choose the wrong magnetic order, or give one to a crystal that really has none.", "With a U, an order of the d orbitals can distort a crystal far more than it really does."], "caution": "The crystal's structure or ground state is in some doubt; see the notes after the results.", "values": {"band_gap_eV": 2.29, "gap_type": "indirect", "valence_top_at": "near k = (0.8, 0, −0.5)", "conduction_bottom_at": "Γ", "least_direct_gap_eV": 2.45, "least_direct_gap_at": "near k = (0.16, 0, −0.48)", "band_gap_with_spin_orbit_eV": null, "sizes_of_the_largest_moments_within_atomic_spheres_μB": {"Ni": 0.89}}, "structure": {"cell": {"a": 9.063, "b": 9.616, "c": 6.85, "beta": 92.45}, "sites": [["Sr", "4e", 0, 0.1192, 0.25], ["Sr", "8f", 0.1864, 0.4333, 0.3794], ["Ni", "4c", 0.25, 0.25, 0], ["In", "4e", 0, 0.7446, 0.25], ["O", "8f", 0.0696, 0.3469, 0.0452], ["O", "8f", 0.1258, 0.0929, 0.9135], ["O", "8f", 0.2221, 0.3214, 0.7048]], "relaxed_in": "r²SCAN+U (U = 2.4 eV on Ni)", "starting_structure": "a calculated one from the Materials Project"}, "ground_state": {"method": "r²SCAN+U", "program": "dft", "energy_above_hull_meV_per_atom": 0, "band_gap_eV": 0.83, "magnetic_order": "ferromagnetic", "kind_of_order_is_decided_in_this_method": false}, "notes_on_the_results": {"notes": ["Both edges belong to the majority spin.", "The remaining notes are on the crystal's structure and ground state.", "The crystal's relaxation began in space group R-3c with 22 atoms in the primitive cell, and didn't keep that symmetry.", "The magnetic order is undecided, since the lowest states are too close to rank with confidence.", "The gap depends on the order: in r²SCAN+U and on the same k-points, another state, with opposed spins and no net moment, has a gap that is 0.09 eV wider."]}, "run_times": {"this_property": ["HSE06 single point with band energies (22 atoms, 30 k-points, bands at 2 k-points, spin-polarised): 64 s on 16 vCPUs (AMD EPYC)."]}}